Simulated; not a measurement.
{"formula": "Ru5Si3", "space_group": "Pbam", "property": "dilute substitutional solute", "of": {"solute": "Cr"}, "method": {"name": "r²SCAN supercell, relaxed in a fixed cell and corrected for its strain", "program": "dft", "known_error": "In pure non-magnetic metals, plain r²SCAN missed 22 measured heats of solution by 0.13 eV on average and up to 0.5, 32 changes of volume by 0.6 Å³ and up to 3.8, with transition metals' the worst, and 18 bindings with a vacancy by 0.07 eV and up to 0.2, and all three heats at saturation were 0.3 to 0.7 eV too high; no compound was checked."}, "notes": ["One atom of Cr took the place of one of Si or Ru in a supercell of 64 atoms that repeats every 9.6 Å, and the atoms were relaxed in the fixed cell. Each of five unlike sites was calculated.", "An element's sites are numbered in the order in which the structure lists them."], "caution": "The crystal's structure or ground state is in some doubt; see the notes after the results.", "structure": {"cell": {"a": 5.234, "b": 9.784, "c": 4.018}, "sites": [["Ru", "2a", 0, 0, 0], ["Ru", "4g", 0.1579, 0.2731, 0], ["Ru", "4h", 0.1654, 0.6094, 0.5], ["Si", "2c", 0, 0.5, 0], ["Si", "4h", 0.1302, 0.8636, 0.5]], "relaxed_in": "r²SCAN", "starting_structure": "a calculated one from the Materials Project"}, "values": {"replaces": "Si", "site": ["Si", "4h", 0.1302, 0.8636, 0.5], "heat_of_solution_from_its_element_eV": -0.44, "chemical_potential_of_the_replaced_atom_for_that_heat_from_its_element_eV": -1.32, "heat_of_solution_at_saturation_eV": 0.31, "change_of_volume_Å3_per_solute_atom": 0.2}, "ground_state": {"method": "r²SCAN", "program": "dft", "energy_above_hull_meV_per_atom": 38, "magnetic_order": "none"}, "notes_on_the_results": {"notes": ["Its heat of solution on Si2 is −0.44 eV, counted from antiferromagnetic bcc Cr (space group Im-3m), so dissolving it gives off heat. By these energies the host lies above a mixture of other phases, and so can't grow in equilibrium. The conditions that those would set stand in for its growth, with a chemical potential, counted from the element at 0 K, of −1.32 eV for Si. The heat would be −0.09 eV on Ru2, 0.26 eV on Ru3, 0.35 eV on Ru1 and 0.56 eV on Si1. At saturation the heat on Si2 is 0.31 eV, with chemical potentials, counted from the elements at 0 K, of −0.76 eV for Cr and −1.32 eV for Si, in equilibrium with solid RuSi from the Materials Project and solid Ru₂CrSi from the Materials Project. The higher the heat at saturation, the less dissolves. The host lies 38 meV per atom above its competing phases of other formulas, and is taken as level with them for the chemical potentials, which is a convention: setting them by the host and some of those phases could move a heat by many times that much. r²SCAN puts the magnetic metal Cr too low in energy beside many of its compounds, so a heat that is counted from it may be some tenths of an eV too high, above all where the solute loses its moment.", "With the Cr on Si2, relaxing moves the nearest atoms: 10 Ru by between 0.12 Å inwards and 0.04 Å outwards. The Cr ends 0.11 Å off the site, and as nearest neighbours has 10 Ru at 2.41 to 2.88 Å. By the cell's stress and the host's bulk modulus, each atom of Cr would hardly change the crystal's volume, by 0.2 Å³. The Cr has next to no moment.", "On Ru2 the Cr would change the volume by +0.0 Å³, has a moment of 2.50 μB, and has 6 Si at 2.51 to 3.00 Å and 8 Ru at 2.59 to 2.92 Å. On Ru3 it would change the volume by +1.1 Å³, has a moment of 2.72 μB, and has 6 Si at 2.51 to 2.88 Å and 7 Ru at 2.67 to 2.82 Å. On Ru1 it would change the volume by +1.5 Å³, has a moment of 2.69 μB, and has 6 Si at 2.58 to 2.72 Å and 8 Ru at 2.80 Å. On Si1 it would change the volume by +0.5 Å³, has next to no moment, and has 8 Ru at 2.40 to 2.61 Å.", "No site between the atoms was calculated. Each cell was relaxed again after the Cr had been pushed 0.3 Å off its place, so that no symmetry could hold it. That gained no more than 0.02 eV. A lower form may still have been missed. Zero-point motion and the entropy of vibrations are left out.", "The remaining notes are on the crystal's structure and ground state.", "Learned potentials relaxed some other structures of this formula and put them higher, and DFT didn't calculate them, so one may still be lower."]}, "run_times": {"this_property": ["Choice of a supercell: 2 s on 16 vCPUs (AMD EPYC).", "r²SCAN single point (16 atoms, 720 k-points): 15 s on 16 vCPUs (AMD EPYC).", "r²SCAN single point, 12 runs: from 11 s (16 atoms, 720 k-points) to 6.5 min (64 atoms, 180 k-points, spin-polarised) on 16 vCPUs (AMD EPYC), summing to 26 min.", "r²SCAN relaxation in a fixed cell, 22 runs (64 atoms, 3×3×3 k-mesh): from 27 s (4 steps) to 4.0 min (spin-polarised, 6 steps) on 16 vCPUs (AMD EPYC), summing to 37 min.", "Together these used 17 vCPU-hours.", "Its runs, timed or not, include those on the perfect crystal, but not any shared ones behind its elements' energies and its competing phases."]}}